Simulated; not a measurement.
{"formula": "CuN3", "space_group": "I4_1/amd", "property": "an insulator's onset of absorption, refractive index and limiting solar efficiency", "method": {"name": "an absorption spectrum, starting from the crystal as relaxed in r²SCAN", "program": "dft", "settings": {"gap": "G0W0", "wavelength": 589, "thickness": 500}, "run_in": "r²SCAN", "by_quantity": ["optical gap: r²SCAN with independent particles and G₀W₀'s gap, where absorption reaches 1 per μm", "band gap: G₀W₀ from r²SCAN", "birefringence: r²SCAN with independent particles and G₀W₀'s gap, at 589 nm; in size", "birefringence: r²SCAN with independent particles and G₀W₀'s gap, at long wavelengths; in size", "electronic permittivity: r²SCAN with independent particles and G₀W₀'s gap; a mean over directions", "refractive index: r²SCAN with independent particles and G₀W₀'s gap, at 589 nm; a mean over directions", "refractive index: r²SCAN with independent particles and G₀W₀'s gap, at long wavelengths; a mean over directions"], "in_general": "Direct transitions are summed as independent particles, usually on r²SCAN's bands, and all are moved by one shift, to the chosen method's least direct gap. Excitons, local fields, phonons and spin–orbit coupling are left out. G₀W₀'s gap includes the DFT code's correction for its incomplete basis. Abbe numbers are typically a quarter too high, and absorption near the edge is often only half the measured. The DFT code gives the shifted dielectric function and the gap's transitions, from few k-points, since it interpolates by k·p theory. Our own scripts work out the absorption, indices, Kane energy and a film's limiting efficiency under NREL's ASTM G173 spectrum.", "caveats": ["A shift to G₀W₀'s gap, with no excitons to draw the absorption back down, tends to make the index and its dispersion too low, most where the gap is wide."]}, "notes": ["A shift to G₀W₀'s gap, with no excitons to draw the absorption back down, tends to make the index and its dispersion too low, most where the gap is wide. Our tests of the index and the Abbe number were with HSE06's gap."], "caution": "Some of these results are doubtful; see the notes after them.", "values": {"photon_energy_at_which_absorption_reaches_1_per_μm_in_eV": 2.83, "height_of_the_onset_of_absorption_above_the_band_gap_in_eV": 0.04, "Kane_energy_of_the_transition_across_the_least_direct_gap_in_eV": 0.82, "spread_of_the_onset_of_absorption_between_polarisations_in_eV": 0.36, "absorption_coefficient_at_589_nm_in_per_μm": 0, "limiting_solar_efficiency_of_a_film_500_nm_thick_in_%": 6.3, "refractive_index_at_589_nm": 2.43, "refractive_index_at_589_nm_if_that_lies_below_the_direct_gap": 2.43, "long-wave_refractive_index_by_independent_particles": 2.28, "electronic_permittivity_by_independent_particles": 5.18, "birefringence_at_589_nm": 1.141, "birefringence_at_589_nm_if_that_lies_below_the_direct_gap": 1.141, "long-wave_birefringence_by_independent_particles": 1.003, "Abbe_number": 10.0, "band_gap_by_G₀W₀_to_which_the_spectrum_is_moved_in_eV": 2.79}, "structure": {"origin_choice": 2, "cell": {"a": 8.355, "c": 5.779}, "sites": [["Cu", "8c", 0, 0, 0], ["N", "8d", 0, 0, 0.5], ["N", "16h", 0, 0.0562, 0.6864]], "relaxed_in": "r²SCAN", "starting_structure": "a measured one from the Crystallography Open Database"}, "notes_on_the_results": {"notes": ["Optical spectrum by independent particles, in the DFT code with r²SCAN, without excitons, local fields, phonons or spin–orbit coupling. Every transition is moved up by 1.41 eV, which makes the least direct gap the same as in G₀W₀ from r²SCAN, 2.79 eV. That is also its band gap.", "The transition across r²SCAN's least direct gap, at Γ, is weak: its Kane energy 2|p|²/m is 0.82 eV, as a mean over polarisations (1.2 across c and 0.00 along c). That is summed over the 2 transitions within about 0.03 eV of the lowest. The first one at that point whose mean Kane energy is 1 eV or more lies 0.48 eV higher.", "Averaged over polarisations, absorption reaches 1 per μm (10⁴ cm⁻¹) at 2.83 eV, which is 0.04 eV above the band gap of 2.79 eV, and 10 per μm at 3.49 eV. At 589 nm (2.10 eV) there is none.", "Some polarisation reaches 1 per μm at 2.81 eV, and at 3.16 eV all of them do, a spread of 0.36 eV. By axis, it is first reached at 2.81 eV across c and 3.16 eV along c.", "Up to 10 eV, the mean ε₂ has peaks of 8.6 at 4.7 eV, 8.3 at 5.6 eV and 4.8 at 7.3 eV.", "With the ions held, the mean permittivity is 5.18 in the static limit, for a long-wave index of 2.28 and a birefringence of 1.003. At 589 nm the mean refractive index is 2.43 (1.99 across c and 3.13 along c), with a birefringence of 1.141. The mean index rises by 0.1433 from 656 to 486 nm, for an Abbe number of 10.0.", "Sunlight (AM1.5G) offers 3.2 mA/cm² above the band gap of 2.79 eV, of which a film 500 nm thick on a mirror, with no reflection at its front, absorbs 2.7. With only the radiative loss of a perfect absorber with that gap, the film's efficiency would be 6.3%.", "The shift exceeds the gap that it corrects, so the strength of the absorption near the edge is uncertain. Local fields would lower the index and the absorption most for light polarised perpendicular to its chains.", "The compact d levels of Cu converge very slowly with the basis in GW, so where they form a band edge, the gap rests on the DFT code's correction for that basis, and may be off by a few tenths of an eV."], "on_the_method": {"caveats": ["The compact d levels of Cu converge very slowly with the basis in GW, so where they form a band edge, the gap rests on the DFT code's correction for that basis, and may be off by a few tenths of an eV."]}}, "run_times": {"this_calculation": ["G₀W₀@r²SCAN quasiparticle energies with their ground state, 2 runs (16 atoms, 526 bands, 100 eV screening cutoff): 2.3 min (45 k-points) and 11 min (81 k-points) on 16 vCPUs.", "G₀W₀@r²SCAN quasiparticle energies without the basis correction, with their ground state (16 atoms, 81 k-points, 526 bands, 100 eV screening cutoff): 87 s on 16 vCPUs (Intel Xeon).", "G₀W₀@r²SCAN quasiparticle energies with the basis correction, with their ground state (16 atoms, 81 k-points, 345 bands, 100 eV screening cutoff): 1.7 min on 16 vCPUs (Intel Xeon).", "r²SCAN single point with band energies (16 atoms, 45 k-points, bands at 20 k-points): 10 s on 4 vCPUs (Intel Xeon).", "r²SCAN single point with independent-particle optics (16 atoms, 96 k-points, 46 empty bands, k·p interpolation between the k-points): 11 min on 4 vCPUs (Intel Xeon).", "r²SCAN single point with independent-particle optics (16 atoms, 96 k-points, 1 k-point for the optics, 21 empty bands): 10 s on 4 vCPUs (AMD EPYC).", "Together these used 5.0 vCPU-hours."]}}